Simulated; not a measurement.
{"reaction": "[Co(C₂O₄)(H₂O)₄] + C₂O₄²⁻ ⇌ [Co(C₂O₄)₂(H₂O)₂]²⁻ + 2 H₂O", "what": "Binding of C₂O₄²⁻, to give Co(II) with 2 × oxalate, at a net charge of −2", "ligand": {"name": "oxalate", "as_a_neutral_molecule": "C₂H₂O₄", "SMILES_without_its_movable_protons,_and_with_its_donors_numbered": "[O-:1]C(=[O:2])C([O-:3])=[O:4]"}, "about": "An equilibrium in water at 25 °C and infinite dilution, of the sort that decides what wet etches, cleans and polishes dissolve and keep in solution. A complex here has one central atom, and is given in its lowest form found, with whatever number of bound waters that has. Ions and ligands are crossed to fill series, so many of these species would really precipitate, polymerise or react further, or form too slowly to be seen, and none of that is considered.", "series": ["Binding of C₂O₄²⁻, to give M(II) with 2 × oxalate, at a net charge of −2", "Binding of L, with a charge of −2, to give Co(II) with 2 × L, at a net charge of −2", "Binding of C₂O₄²⁻, to give Co(II) with n × oxalate, at a net charge of +2 − 2n"], "method": {"solvent": "There are two models of the water, both inside a continuum. The fuller one gives each solute 12 explicit outer waters, beyond any that are bound to its centre. The other has no outer waters. The continuum has no hydrogen bonds, and hydrates small or highly charged ions too weakly, so without outer waters a reaction that neutralises charge is often too favourable by many powers of ten.", "structures": "The learned potential OrbMol-v2, with a cheap continuum and corrections from DFT, searched the number of bound waters, the donors, the protons' places, the shape and the conformation. The lowest forms were then relaxed in B3LYP-D4 by PySCF, in C-PCM water with SMD's radii, with def2-SVP on H to F, def2-TZVP on heavier atoms (less the main groups' f functions), and diffuse functions on N, chalcogens and halogens. They were ranked by their free energy in ωB97M-V, the main method, less 8 kJ/mol for each bound water, which is our estimate of its gain from outer waters. The lowest was given outer waters, as were any close second and any likely form with one or two more bound waters, which may last only among outer ones. The lowest of those was then taken, by that method and the potential's vibrations, or by DFT's own where those were in doubt. It's used in every method. The model with no outer waters uses the form from which that cluster was begun, which needn't be its own lowest. Except under its clusters, a species is described below as it is with no outer waters.", "outer_waters": "The learned potential searched about 250 arrangements of the outer waters on that form, and B3LYP-D4 relaxed the whole of the likeliest cluster in which the solute keeps its protons and ligands. Its vibrations are from one-sided differences of DFT's forces, less the potential's estimate of their anharmonic error. A solute X has the chemical potential of X(H₂O)₁₂, less that of (H₂O)₁₂ at a twelfth of the liquid's concentration. One minimum so stands for the liquid's many arrangements. Bound waters may come off as it relaxes, which leaves more than 12 outer ones, and those further ones are subtracted at water's own chemical potential. The solute's conformation isn't searched again among the waters, so it may keep an inner hydrogen bond that they would really open. A free ligand, or an ion with only water's ligands, usually has the mean of two or three independent searches. Any CCSD(T) value with outer waters is ωB97M-V's, plus what CCSD(T) changes in the reaction without them, in which each proton is for this counted as H₃O⁺ less H₂O. There is none if a species has another form among the waters.", "free_energies": "All methods share the terms for nuclear motion: a rigid rotor with B3LYP-D4's unscaled harmonic vibrations, from differences of its forces, with Grimme's free-rotor entropy for modes under about 100 cm⁻¹. Small imaginary wavenumbers, which waters' nearly free turns often give, count as real. The terms include the spin's multiplicity and the symmetry number, which for a complex and its clusters is that of its donors on the nearest ideal polyhedron, halved if it's chiral and its ligand isn't. A linear complex has the whole molecule's, if that is larger. Other forms, conformers and orbital degeneracy aren't counted. Solutes are at 1 mol/L, and water is the pure liquid.", "stand_ins": "So it searched again, with a closed-shell element standing in for the centre, for the forms and outer waters of [Co(C₂O₄)₂(H₂O)₂]²⁻. DFT relaxed both results with the real element, and the second was taken if it was clearly lower or a new form.", "energies": "Final energies are single points by PySCF, in the def2-TZVPD basis with density fitting, in SMD's continuum of water at 25 °C, with SMD18's radii for Br and I and at least 2 Å for each metal. Elements past Kr have def2's scalar-relativistic core potentials, and there is no other relativity, no spin–orbit coupling and no counterpoise correction. The second continuum is C-PCM, with 1.2 times the van der Waals radii (1.32 Å for H, and at least 2.4 Å for metals) and no surface tensions. The values in a vacuum are on the same structures. There most ions with two or more negative charges don't bind their last electrons, which only the basis holds in. Open shells are unrestricted. Several fillings of the centre's open shell were tried where its levels lie close.", "water": "With outer waters, a water molecule's chemical potential is the step from (H₂O)₁₂ to (H₂O)₁₃, by the means of about 16 searches of each. Without them, it's that of one molecule in the continuum, at 55.34 mol/L.", "properties": "Charges, spins and Wiberg's bond orders are of ωB97M-V's orbitals in SMD, in intrinsic atomic orbitals that are built on the free atoms' Hartree–Fock orbitals. The frontier levels are that calculation's too, where the lowest empty one is often a diffuse state, and the dipole is about the centre of mass.", "tests": "Of 464 species that were searched again with twice the starts, 13 came out over 14 kJ/mol lower with outer waters, which is 2.5 powers of ten in a constant, and 13 as much higher. The largest fall was 25 kJ/mol. Of 925 searches of outer waters on ions that had several, 1 ended over 25 kJ/mol above their middle one, or the lower of two. Such a stray is left out, but wouldn't be noticed in a complex with a ligand, which nearly always has only one. In 189 reactions with no outer waters, ωB97M-V/def2-QZVPPD was 2.9 kJ/mol from the main method on average (4.2% of their free energies' mean size). In 189 reactions with no outer waters, ωB97M-V by Psi4 was 0.9 kJ/mol from the main method on average (1.3% of their free energies' mean size).", "runs": "The runs below include those on rival forms, whose warnings needn't apply to the forms that are used."}, "results": [{"model": "with 12 outer waters", "equation": "[Co(C₂O₄)(H₂O)₄] + C₂O₄²⁻ ⇌ [Co(C₂O₄)₂(H₂O)₂]²⁻ + 2 H₂O", "known_error": "Against 553 binding constants that were measured, or follow from measured constants, ωB97M-V's values with 12 outer waters were 2.5 powers of ten off on average (50% of their mean size), with a mean error of +1.8. The other methods' average misses were: PBE0-D3(BJ) 3.3, r²SCAN-D4 2.9, CCSD(T) 2.5 (on 131). Between like-charged cases that differ only in the ion or the ligand, the 2741 changes were off by 67% of their measured mean size, and 92% of the 1754 of a power of ten or more had the right sign. Within one oxidation state, the 2708 changes were off by 67% of their measured mean size, and 92% of the 1736 of a power of ten or more had the right sign. The check of ωB97M-V, whose marks were 2 powers of ten, 50% and 85%, was missed. For the 172 with a ligand that we class, like this one, as binding by two donors, the mean error was +2.3, with a standard deviation of 1.8. For the 9 with this case's charges, the mean error was +1.2, with a standard deviation of 2.5. For the 52 with this ion, the mean error was +2.8, with a standard deviation of 2.4. For the 9 with this ligand, the mean error was +1.9, with a standard deviation of 1.5.", "scatter": "Independent searches of one solute's outer waters scatter by about 6 kJ/mol, which here is a standard deviation of about 1.5 in the value.", "log₁₀ K of binding": {"ωB97M-V": 2.6, "PBE0-D3(BJ)": 2.1, "r²SCAN-D4": 1.7}, "agreement": "The 3 methods agree in sign, and span 0.9, or 35% of ωB97M-V's value. They share the structures and the model of the water, whose errors aren't in that spread."}, {"model": "with no outer waters", "equation": "[Co(C₂O₄)(H₂O)₄] + C₂O₄²⁻ ⇌ [Co(C₂O₄)₂(H₂O)₂]²⁻ + 2 H₂O", "known_error": "Against 553 binding constants that were measured, or follow from measured constants, ωB97M-V's values with no outer waters were 9.3 powers of ten off on average (185% of their mean size), with a mean error of +9.3. The other methods' average misses were: PBE0-D3(BJ) 10.0, r²SCAN-D4 10.1, LC-ωPBE-D3(BJ) 10.4, CCSD(T) 9.1 (on 188). Between like-charged cases that differ only in the ion or the ligand, the 2741 changes were off by 121% of their measured mean size, and 93% of the 1754 of a power of ten or more had the right sign. Within one oxidation state, the 2708 changes were off by 120% of their measured mean size, and 93% of the 1736 of a power of ten or more had the right sign. The check of ωB97M-V, whose marks were 2 powers of ten, 50% and 85%, was missed. For the 172 with a ligand that we class, like this one, as binding by two donors, the mean error was +9.8, with a standard deviation of 4.6. For the 9 with this case's charges, the mean error was +9.2, with a standard deviation of 4.6. For the 52 with this ion, the mean error was +7.8, with a standard deviation of 5.1. For the 9 with this ligand, the mean error was +8.8, with a standard deviation of 1.9.", "log₁₀ K of binding": {"ωB97M-V": 9.9, "PBE0-D3(BJ)": 9.4, "r²SCAN-D4": 10.0, "LC-ωPBE-D3(BJ)": 10.1}, "agreement": "The 4 methods agree in sign, and span 0.7, or 7% of ωB97M-V's value. They share the structures and the model of the water, whose errors aren't in that spread.", "in_another_continuum": {"ωB97M-V in C-PCM": 13.6}}], "free_energy's_parts_kJ_per_mol": {"ωB97M-V energy in a vacuum": -394.3, "ωB97M-V SMD solvation": 344.7, "B3LYP-D4 nuclear motion, with spin and symmetry": -6.6, "total with no outer waters": -56.2, "ωB97M-V change to the model with outer waters": 41.4, "total with 12 outer waters": -14.9}, "species": [{"species": "[Co(C₂O₄)(H₂O)₄]", "spin": "quartet", "spins_tried": ["quartet"], "ωB97M-V_⟨S²⟩": 3.755, "coordination_number": 6, "shape": "octahedral", "opposite_each_other": ["H₂O and H₂O", "H₂O and carboxyl O of C₂O₄", "H₂O and carboxyl O of C₂O₄"], "bonds_to_the_centre": [{"donor": "carboxyl O of C₂O₄", "B3LYP-D4_lengths_Å": [2.066, 2.069], "ωB97M-V_bond_orders": [0.19, 0.19]}, {"donor": "H₂O", "B3LYP-D4_lengths_Å": [2.131, 2.134, 2.151, 2.159], "ωB97M-V_bond_orders": [0.15, 0.15, 0.15, 0.14]}], "ωB97M-V_charges_e": {"Co": 1.42, "C₂O₄": -1.76, "H₂O, on average": 0.08}, "ωB97M-V_spin_on_the_centre": 2.79, "most_positive_proton": {"on": "O", "ωB97M-V_charge_e": 0.434, "B3LYP-D4_bond_length_Å": 0.971}, "ωB97M-V_levels_eV": {"highest filled": -9.44, "lowest empty": 0.526}, "ωB97M-V_dipole_D": 27.79, "ωB97M-V_SMD_solvation_energy_kJ_per_mol": -352.4, "B3LYP-D4_zero_point_energy_kJ_per_mol": 322.8, "symmetry_number": 2, "searched": {"relaxations by the learned potential": 880, "constitutions ranked by DFT": 102, "forms that DFT began to relax": 18}, "other_forms": [{"form": "[Co(C₂O₄)(H₂O)₃]", "spin": "quartet", "shape": "trigonal bipyramidal", "donors": {"carboxyl O of C₂O₄": 2, "H₂O": 3}, "free_energy_above_it_with_no_outer_waters_kJ_per_mol": {"ωB97M-V": 22.7, "PBE0-D3(BJ)": 18.7, "r²SCAN-D4": 24.9, "LC-ωPBE-D3(BJ)": 17.6}}], "its_clusters_with_outer_waters": [{"hydrogen_bonds_given_to_the_outer_waters": 8, "hydrogen_bonds_taken_from_them": 6, "ωB97M-V_charge_on_them_e": 0.14, "B3LYP-D4_bonds_to_the_centre_Å": {"carboxyl O of C₂O₄": [2.088, 2.098], "H₂O": [2.135, 2.146, 2.147, 2.168]}, "ωB97M-V_chemical_potential_less_that_with_no_outer_waters_kJ_per_mol": -24.4}]}, {"species": "C₂O₄²⁻", "spin": "singlet", "ωB97M-V_most_negative_donor's_charge_e": -0.78, "ωB97M-V_levels_eV": {"highest filled": -8.676, "lowest empty": 1.176}, "ωB97M-V_dipole_D": 0.0, "ωB97M-V_SMD_solvation_energy_kJ_per_mol": -932.7, "B3LYP-D4_zero_point_energy_kJ_per_mol": 61.3, "symmetry_number": 4, "searched": {"relaxations by the learned potential": 176, "constitutions ranked by DFT": 1, "forms that DFT began to relax": 2}, "its_clusters_with_outer_waters": [{"hydrogen_bonds_given_to_the_outer_waters": 0, "hydrogen_bonds_taken_from_them": 8, "ωB97M-V_charge_on_them_e": -0.58, "ωB97M-V_chemical_potential_less_that_with_no_outer_waters_kJ_per_mol": -24.8}, {"hydrogen_bonds_given_to_the_outer_waters": 0, "hydrogen_bonds_taken_from_them": 8, "ωB97M-V_charge_on_them_e": -0.53, "ωB97M-V_chemical_potential_less_that_with_no_outer_waters_kJ_per_mol": -19.6}, {"hydrogen_bonds_given_to_the_outer_waters": 0, "hydrogen_bonds_taken_from_them": 8, "ωB97M-V_charge_on_them_e": -0.59, "ωB97M-V_chemical_potential_less_that_with_no_outer_waters_kJ_per_mol": -25.5}]}, {"species": "[Co(C₂O₄)₂(H₂O)₂]²⁻", "spin": "quartet", "spins_tried": ["quartet"], "ωB97M-V_⟨S²⟩": 3.755, "coordination_number": 6, "shape": "octahedral", "opposite_each_other": ["H₂O and carboxyl O of C₂O₄", "H₂O and carboxyl O of C₂O₄", "carboxyl O of C₂O₄ and carboxyl O of C₂O₄"], "bonds_to_the_centre": [{"donor": "carboxyl O of C₂O₄", "B3LYP-D4_lengths_Å": [2.076, 2.082, 2.097, 2.101], "ωB97M-V_bond_orders": [0.18, 0.18, 0.18, 0.17]}, {"donor": "H₂O", "B3LYP-D4_lengths_Å": [2.166, 2.175], "ωB97M-V_bond_orders": [0.14, 0.13]}], "ωB97M-V_charges_e": {"Co": 1.4, "C₂O₄, on average": -1.78, "H₂O, on average": 0.08}, "ωB97M-V_spin_on_the_centre": 2.78, "most_positive_proton": {"on": "O", "ωB97M-V_charge_e": 0.43, "B3LYP-D4_bond_length_Å": 0.971}, "ωB97M-V_levels_eV": {"highest filled": -9.036, "lowest empty": 0.801}, "ωB97M-V_dipole_D": 19.03, "ωB97M-V_SMD_solvation_energy_kJ_per_mol": -878.8, "B3LYP-D4_zero_point_energy_kJ_per_mol": 263.0, "symmetry_number": 1.0, "searched": {"relaxations by the learned potential": 1232, "constitutions ranked by DFT": 100, "forms that DFT began to relax": 33}, "other_forms": [{"form": "[Co(C₂O₄)₂(H₂O)]²⁻", "spin": "quartet", "shape": "trigonal bipyramidal", "donors": {"carboxyl O of C₂O₄": 4, "H₂O": 1}, "free_energy_above_it_with_no_outer_waters_kJ_per_mol": {"ωB97M-V": 8.6, "PBE0-D3(BJ)": 2.8, "r²SCAN-D4": 9.2, "LC-ωPBE-D3(BJ)": 2.3}}, {"form": "[Co(C₂O₄)₂(H₂O)₃]²⁻", "spin": "quartet", "shape": "octahedral", "donors": {"carboxyl O of C₂O₄": 3, "H₂O": 3}, "free_energy_above_it_with_no_outer_waters_kJ_per_mol": {"ωB97M-V": 29.4, "PBE0-D3(BJ)": 27.1, "r²SCAN-D4": 26.2, "LC-ωPBE-D3(BJ)": 34.5}}], "B3LYP-D4_harmonic_wavenumbers_cm⁻¹": "35 41 47 58 74 90 102 113 134 141 152 158 178 194 206 240 269 290 293 346 349 392 392 493 494 496 500 505 515 578 579 771 772 862 862 894 896 1335 1336 1439 1446 1578 1580 1639 1644 1646 1655 3751 3754 3828 3831", "B3LYP-D4_atoms_Å": "Co 0.000 0.000 0.000; O 1.623 -0.925 0.920; C 1.630 -2.199 0.867; O 2.503 -2.939 1.348; C 0.405 -2.846 0.123; O -0.437 -2.019 -0.357; O 0.333 -4.083 0.047; O 0.756 0.201 -1.950; C -0.037 0.761 -2.774; O 0.211 1.014 -3.965; C -1.446 1.148 -2.192; O -1.612 0.895 -0.954; O -2.288 1.664 -2.945; O -1.071 -0.069 1.881; O 0.732 1.977 0.538; H -1.273 0.798 2.269; H 0.991 2.516 -0.227; H -0.592 -0.553 2.573; H 1.513 1.960 1.114", "its_clusters_with_outer_waters": [{"hydrogen_bonds_given_to_the_outer_waters": 4, "hydrogen_bonds_taken_from_them": 10, "ωB97M-V_charge_on_them_e": -0.39, "B3LYP-D4_bonds_to_the_centre_Å": {"carboxyl O of C₂O₄": [2.085, 2.101, 2.118, 2.119], "H₂O": [2.13, 2.136]}, "ωB97M-V_chemical_potential_less_that_with_no_outer_waters_kJ_per_mol": -24.5}], "the_first_cluster's_B3LYP-D4_atoms_Å": "Co 0.000 0.000 0.000; O 1.512 -1.366 0.511; C 1.073 -2.528 0.741; O 1.650 -3.388 1.442; C -0.313 -2.866 0.091; O -0.913 -1.866 -0.416; O -0.721 -4.039 0.108; O 0.518 0.314 -2.030; C -0.383 0.859 -2.748; O -0.300 1.109 -3.959; C -1.693 1.236 -1.979; O -1.658 1.034 -0.727; O -2.667 1.685 -2.609; O -0.707 -0.065 2.015; O 1.270 1.619 0.547; H -1.487 0.530 2.110; H 2.016 1.692 -0.094; H 0.010 0.265 2.603; H 1.650 1.392 1.425; O 2.010 -1.783 -3.229; H 1.492 -1.173 -2.667; H 2.081 -1.269 -4.061; O -4.860 0.153 -1.634; H -4.340 -0.689 -1.642; H -4.207 0.823 -1.924; O 2.912 -1.834 3.410; H 2.560 -2.426 2.704; H 3.867 -1.797 3.248; O -3.280 -2.085 -1.786; H -3.516 -2.992 -1.495; H -2.422 -1.938 -1.324; O -6.746 0.010 -3.627; H -7.593 -0.126 -3.178; H -6.080 0.055 -2.895; O 1.839 0.081 -5.364; H 1.102 0.504 -4.857; H 2.571 0.714 -5.311; O -3.266 -4.694 -0.729; H -3.788 -4.826 0.077; H -2.358 -4.463 -0.409; O -2.929 1.529 1.640; H -2.681 1.424 0.692; H -3.769 1.054 1.734; O 1.726 0.636 3.106; H 1.920 1.151 3.903; H 2.188 -0.233 3.225; O 0.751 -5.762 2.508; H 1.000 -4.918 2.065; H -0.038 -6.058 2.030; O 2.984 1.483 -1.597; H 3.099 2.297 -2.109; H 2.193 1.048 -1.985; O -3.453 0.784 -5.122; H -3.099 1.112 -4.266; H -2.677 0.741 -5.700"}], "run_times": ["a search by a learned potential (OrbMol-v2, with a cheap continuum), with single points by B3LYP-D4 in C-PCM water in PySCF, 3 runs (22 to 25 atoms): 669 to 1,199 s each on 16 vCPUs (AMD EPYC, Intel Xeon).", "relaxation of the likeliest forms by B3LYP-D4 in C-PCM water, in PySCF, 6 runs (19 to 25 atoms): 1,748 to 5,019 s each on 16 vCPUs (AMD EPYC, Intel Xeon).", "a search by a learned potential (OrbMol-v2, with a cheap continuum), with single points and forces by B3LYP-D4 in C-PCM water in PySCF, 3 runs (22 to 25 atoms): 676 to 1,369 s each on 16 vCPUs (AMD EPYC, Intel Xeon).", "a search by a learned potential (OrbMol-v2, with a cheap continuum), with single points by B3LYP-D4 in C-PCM water in PySCF, 2 runs (3 to 6 atoms): 18 to 52 s each on 8 vCPUs (AMD EPYC).", "relaxation of the likeliest forms by B3LYP-D4 in C-PCM water, in PySCF, 2 runs (3 to 6 atoms): 17 to 27 s each on 4 vCPUs (AMD EPYC).", "vibrations by B3LYP-D4 in C-PCM water, in PySCF, 2 runs (3 to 6 atoms): 5 to 36 s each on 4 vCPUs (AMD EPYC).", "def2-TZVPD single points in PySCF, in four functionals in SMD water, and in ωB97M-V also in C-PCM and a vacuum, 8 runs (3 to 22 atoms): 11 to 1,419 s each on 4 vCPUs (AMD EPYC, Intel Xeon).", "vibrations by B3LYP-D4 in C-PCM water, in PySCF, 5 runs (16 to 22 atoms): 393 to 1,137 s each on 16 vCPUs (AMD EPYC).", "relaxation of the likeliest forms by B3LYP-D4 in C-PCM water, in PySCF (19 atoms): 426 s on 8 vCPUs (AMD EPYC).", "a search of outer waters by a learned potential (OrbMol-v2, with a cheap continuum), 5 runs (42 to 55 atoms): 415 to 1,207 s each on 32 vCPUs (AMD EPYC, Intel Xeon).", "relaxation with outer waters by B3LYP-D4 in C-PCM water, in PySCF, 3 runs (55 atoms): 1,627 to 2,858 s each on 32 vCPUs (AMD EPYC).", "vibrations with outer waters by B3LYP-D4 in C-PCM water, in PySCF, 11 runs (42 to 55 atoms): 1,340 to 2,625 s each on 32 vCPUs (AMD EPYC, Intel Xeon).", "def2-TZVPD single points in PySCF, in three functionals in SMD water, 2 runs (55 atoms): 1,227 to 2,234 s each on 32 vCPUs (Intel Xeon).", "relaxation with outer waters by B3LYP-D4 in C-PCM water, in PySCF, 3 runs (42 atoms): 591 to 2,362 s each on 16 vCPUs (AMD EPYC, Intel Xeon).", "def2-TZVPD single points in PySCF, in three functionals in SMD water, 3 runs (42 atoms): 539 to 714 s each on 16 vCPUs (AMD EPYC).", "a search by a learned potential (OrbMol-v2, with a cheap continuum and a closed-shell stand-in for the centre), with single points by B3LYP-D4 in C-PCM water in PySCF (22 atoms): 659 s on 16 vCPUs (AMD EPYC).", "a search by a learned potential (OrbMol-v2, with a cheap continuum and a closed-shell stand-in for the centre), with single points and forces by B3LYP-D4 in C-PCM water in PySCF (25 atoms): 1,411 s on 16 vCPUs (AMD EPYC).", "def2-TZVPD single points in PySCF, in four functionals in SMD water, and in ωB97M-V also in C-PCM and a vacuum, 9 runs (19 to 25 atoms): 678 to 1,302 s each on 8 vCPUs (AMD EPYC, Intel Xeon).", "a search of outer waters by a learned potential (OrbMol-v2, with a cheap continuum), with a closed-shell stand-in for the centre (55 atoms): 1,120 s on 32 vCPUs (AMD EPYC)."]}